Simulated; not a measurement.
{"formula": "La2PdCu4Ge3", "space_group": "P-4m2", "property": "plasma frequency and Fermi velocity", "method": {"name": "r²SCAN", "program": "The DFT code and BoltzTraP2 26.3.1", "known_error": "In our tests on 28 metals, its plasma frequencies missed the measured ones by 13% in the median and were mostly too high, most of all in the magnets Fe and FeSn, at 1.7 and 2.6 times the measured."}, "notes": ["BoltzTraP2 interpolated the bands from 288 irreducible k-points. The sums over the Fermi surface are at 300 K, without spin–orbit coupling. The plasma frequency is Drude's, unscreened. All electrons are taken to have one mean free path λ, which isn't calculated. Correlations that make electrons heavier are left out."], "values": {"plasma_frequency_eV": 3.89, "rms_fermi_velocity_1e5_m_per_s": 5.34, "resistivity_times_mean_free_path_1e-16_ohm_m2": 19.2, "lowest_plasma_frequency_eV": 2.98, "highest_plasma_frequency_eV": 4.27, "resistivity_times_mean_free_path_along_best_axis_1e-16_ohm_m2": 16.5, "resistivity_times_mean_free_path_along_worst_axis_1e-16_ohm_m2": 28.3}, "structure": {"cell": {"a": 4.259, "c": 9.95}, "sites": [["La", "2g", 0, 0.5, 0.252], ["Pd", "1a", 0, 0, 0], ["Cu", "1c", 0.5, 0.5, 0.5], ["Cu", "1d", 0, 0, 0.5], ["Cu", "2g", 0, 0.5, 0.8687], ["Ge", "1b", 0.5, 0.5, 0], ["Ge", "2g", 0, 0.5, 0.6276]], "relaxed_in": "r²SCAN", "starting_structure": "a calculated one from the Alexandria database"}, "ground_state": {"method": "r²SCAN", "program": "dft", "energy_above_hull_meV_per_atom": 47, "magnetic_order": "none"}, "notes_on_the_results": {"notes": ["The plasma frequency is 4.27 eV in the ab plane and 2.98 along c, with a root mean square of 3.89. On their own k-mesh, these sums have 0.37 states per eV and atom at the Fermi level.", "The resistivity times λ is 16.5 × 10⁻¹⁶ Ω m² in the ab plane and 28.3 along c, with a harmonic mean of 19.2."]}, "run_times": {"this_property": ["r²SCAN single point with band energies (10 atoms, 256 k-points, bands at 50 k-points): 32 s on 4 vCPUs (AMD EPYC).", "r²SCAN single point with band energies, 4 runs (10 atoms, 256 k-points): from 16 s (bands at 126 k-points) to 37 s (bands at 320 k-points) on 16 vCPUs (AMD EPYC), summing to 1.8 min.", "BoltzTraP2, band interpolation and Boltzmann transport, 3 runs (10 atoms, 5 bands): from 5 s (50 irreducible k-points) to 7 s (288 irreducible k-points) on 4 vCPUs (AMD EPYC), summing to 17 s.", "Together these used 32 vCPU-minutes."]}}